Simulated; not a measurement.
{"formula": "CePS", "space_group": "Pnma", "property": "magnetic ground state among collinear orders", "method": {"name": "r²SCAN", "program": "dft", "known_error": "On compounds of Ce, Yb and the actinides in our tests, it told rightly whether a magnet has a net moment or is an antiferromagnet in 29 of 41, and gave moments to 30 of 43 that have no magnetic order."}, "notes": ["The moments are spins alone, and a site's is that within a sphere whose radius is about 0.4 of its atom's shortest bond.", "A label such as Ce1 counts that element's sites, in the structure's order.", "The polarisation is averaged over about 0.1 eV.", "r²SCAN leaves the 4f electron of trivalent Ce at the Fermi level, which can make an insulator a metal. A partly filled 4f shell has several states in r²SCAN, and a calculation can end in one that is up to 0.1 eV per atom above the lowest.", "r²SCAN can give a metal moments that are too large, or that the real one lacks, and can choose the wrong order.", "The moment on Ce is the spin alone, without the orbital moment, which opposes the spin and is usually larger."], "caution": "Some of these results are doubtful; see the notes after them.", "structure": {"cell": {"a": 5.634, "b": 5.562, "c": 17.093}, "sites": [["Ce", "4c", 0.016, 0.25, 0.1372], ["Ce", "4c", 0.4821, 0.25, 0.8515], ["P", "8d", 0.1922, 0.0471, 0.5027], ["S", "4c", 0.0133, 0.25, 0.3118], ["S", "4c", 0.4865, 0.25, 0.6805]], "relaxed_in": "r²SCAN", "starting_structure": "a calculated one from the Materials Project"}, "values": {"magnetic_order": "ferromagnetic", "kind_of_order_is_decided_in_this_method": false, "net_moment_μB_per_formula_unit": 1.0, "magnetisation_T": 0.17, "site_moments_μB": {"Ce1": 0.97, "Ce2": 0.92}, "list_of_orders": [{"order": "spins opposed in none of the Ce1–Ce2 pairs at 3.97 Å, all of the Ce2–Ce2 pairs at 4.46 Å, none of the Ce1–Ce1 pairs at 5.56 Å, none of the Ce2–Ce2 pairs at 5.56 Å and none of the Ce1–Ce1 pairs at 5.66 Å", "energy_meV_per_magnetic_atom": -4.9}, {"order": "spins opposed in half of the Ce1–Ce2 pairs at 3.97 Å, all of the Ce2–Ce2 pairs at 4.46 Å, none of the Ce1–Ce1 pairs at 5.56 Å, none of the Ce2–Ce2 pairs at 5.56 Å and none of the Ce1–Ce1 pairs at 5.66 Å", "energy_meV_per_magnetic_atom": -3.5}, {"order": "parallel spins", "energy_meV_per_magnetic_atom": -3.5}, {"order": "spins opposed in half of the Ce1–Ce2 pairs at 3.97 Å, half of the Ce2–Ce2 pairs at 4.46 Å, all of the Ce1–Ce1 pairs at 5.56 Å, all of the Ce2–Ce2 pairs at 5.56 Å and all of the Ce1–Ce1 pairs at 5.66 Å", "energy_meV_per_magnetic_atom": 3.2}]}, "ground_state": {"method": "r²SCAN", "program": "dft", "energy_above_hull_meV_per_atom": 0}, "notes_on_the_results": {"notes": ["By their coarse meshes of k-points, the list's energies can be several meV off.", "The magnetic order is undecided, since the lowest states are too close to rank with confidence. One of them has a net moment of 0.5 μB per formula unit, and the values are for another. The pairs that S bridges at over 140° are Ce–S–Ce at 5.56 Å (150 to 153°) and 5.63 Å (146 to 158°).", "This is the lowest state found from 55 collinear starts. The list's distances and energies, per Ce, are from rougher runs with fewer k-points, on the structure relaxed from parallel spins. With the two compared states relaxed and with the full k-points, the best other state lies 5.9 meV per Ce higher. The list leaves out further states, from −3.0 up.", "It isn't a half-metal: the minority spin has a gap of 0.70 eV, but the Fermi level lies 0.17 eV above it.", "The ground state's bands, in r²SCAN, touch or overlap only slightly, and that functional can close a real gap."]}}